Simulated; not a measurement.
{"formula": "BaZr(AsO4)2", "space_group": "P-3", "property": "band gap under pressure", "method": {"name": "r²SCAN, from cells of slightly less and more volume with the shape and atoms relaxed, at 0 K", "program": "dft", "known_error": "In our tests of r²SCAN on nine mostly stiff crystals without moments, the gap's dE/d ln V was on average 1.0 eV from the measured one and its dE/dP 7 meV per GPa, though a soft crystal's error per GPa can be many times that."}, "notes": ["The remaining notes are on the crystal's structure and ground state.", "The gap in r²SCAN is typically 20 to 30% too narrow, by our tests."], "caution": "Some of these results are doubtful; see the notes after them.", "structure": {"cell": {"a": 5.313, "c": 7.695}, "sites": [["Ba", "1a", 0, 0, 0], ["Zr", "1b", 0, 0, 0.5], ["As", "2d", "1/3", "2/3", 0.2557], ["O", "2d", "1/3", "2/3", 0.0407], ["O", "6g", 0.0805, 0.3361, 0.3307]], "relaxed_in": "r²SCAN", "starting_structure": "a calculated one from the Alexandria database"}, "values": {"gap_slope_with_pressure_meV_per_GPa": -8.2, "gap_slope_with_log_volume_eV": 0.26, "least_direct_gap_slope_with_log_volume_eV": null, "hydrostatic_bulk_modulus_GPa": 32.2}, "ground_state": {"method": "r²SCAN", "program": "dft", "energy_above_hull_meV_per_atom": 14, "band_gap_eV": 4.84, "magnetic_order": "none"}, "notes_on_the_results": {"notes": ["With 2% less and more volume (steps of 0.02 in ln V), and the shape and atoms relaxed, the pressure changes by +0.67 and −0.61 GPa, which is a bulk modulus of 32.2 GPa. Each 1% of volume changes a by 0.47% and c by 0.06%.", "The r²SCAN gap changes by −4 meV when squeezed and by +6 meV when stretched, so dE/d ln V is 0.26 eV and dE/dP is −8.2 meV per GPa.", "The least direct gap changes by +46 meV when squeezed and by −75 meV when stretched. Those make no single slope. The squeezed side alone gives a dE/d ln V of −2.32 eV and the stretched side −3.76, and neither counts as a result.", "A slope of under 1 eV in the volume is within the method's error, so even its sign is unsure.", "The remaining notes are on the crystal's structure and ground state.", "The crystal lies 14 meV per atom above another structure of this formula, one from the Materials Project in space group C2/m."]}, "run_times": {"this_property": ["r²SCAN relaxation in a fixed cell, 7 runs (12 atoms, 192 k-points): from 9 s (2 steps) to 22 s (4 steps) on 16 vCPUs (Intel Xeon), summing to 97 s.", "r²SCAN single point with band energies, 3 runs (12 atoms, 48 k-points, bands at 49 k-points): 12 to 13 s each on 4 vCPUs (Intel Xeon), summing to 37 s.", "Together these used 28 vCPU-minutes."]}}